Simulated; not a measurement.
{"formula": "Mo11Cr5", "space_group": "Pm", "property": "orbital make-up of the electronic states", "method": {"name": "r²SCAN, with Löwdin's projections of the states", "program": "our DFT code", "known_error": "In our tests on 61 crystals, our DFT code and VASP agreed within 0.05 eV on a centre and 1 point on a share nine times in ten, but another choice of orbitals often changes a share by 10 to 60% of itself, and typically moves a centre by 0.1 eV, or by 0.3 for an early metal's d and 0.7 for a metal's p."}, "notes": ["Our DFT code projects the states on free atoms' orbitals, made orthogonal by Löwdin's method, and our own script averages over energy, so counts and shares are approximate.", "A shell's centre is the mean energy of the middle 80% of its filled states, over all its element's atoms, and its marks are the means around their 10% and 90% points. Its count includes its share of the bonds, so a formally empty shell has one too.", "Energies are from the Fermi level, and states are counted down to −17 eV. A shell may have gaps between its marks, so its centre is a mean and needn't be a level. Weight in a distant band can pull a mark far out, and the centre too.", "Densities of states are of both spins, and are converged to about 5%, except beside narrow peaks and in dips. Those at the Fermi level are averaged over about 0.1 eV, so beside a steep edge they take in its tail.", "The rest of the states lies in shells that aren't named, such as most elements' outer s, or in no orbital, as between the atoms. Most metals' empty p shells aren't projected on, so their neighbours' counts and shares take in part of that weight.", "The remaining notes are on the crystal's structure and ground state.", "r²SCAN puts the magnetic metals Cr, Fe and Co too low in energy beside many of their compounds, so one that has been made can seem unstable, most of all where that element is among its competing phases.", "A non-collinear magnetic order, of which none was calculated, may be lower.", "r²SCAN can give a metal moments that are too large, or that the real one lacks, and can choose the wrong order."], "structure": {"cell": {"a": 6.179, "b": 6.19, "c": 6.186, "beta": 90.02}, "sites": [["Mo", "1a", 0, 0, 0], ["Mo", "1a", 0, 0, 0.5012], ["Mo", "1a", 0.4986, 0, 1.0001], ["Mo", "1b", 0.4979, 0.5, 0.5011], ["Mo", "1b", 0.4965, 0.5, 1], ["Mo", "2c", 0.2474, 0.2508, 0.2514], ["Mo", "2c", 0.749, 0.2507, 0.2513], ["Mo", "2c", 0.7495, 0.2507, 0.7504], ["Cr", "1a", 0.4977, 0, 0.5022], ["Cr", "1b", 0.9982, 0.5, 1.0003], ["Cr", "1b", 0.9998, 0.5, 0.5038], ["Cr", "2c", 0.2472, 0.2519, 0.7501]], "relaxed_in": "r²SCAN", "starting_structure": "a calculated one from the Alexandria database"}, "values": {"filled_shells": {"Mo 4d": {"electrons_per_atom": 5.2, "centre_eV": -2.89, "lower_mark_eV": -4.7, "upper_mark_eV": -1.0}, "Cr 3d": {"electrons_per_atom": 5.0, "centre_eV": -2.35, "lower_mark_eV": -4.0, "upper_mark_eV": -0.9}}, "states_at_the_fermi_level_per_eV_per_atom": 0.35, "mean_states_per_eV_per_atom_in_ranges_from_the_fermi_level": {"−1.5 to 0 eV": 0.75, "−0.3 to 0 eV": 0.33, "0 to 0.3 eV": 0.47, "0 to 1.5 eV": 1.06}, "shares_at_the_fermi_level_percent": {"Mo 4d": 53, "Cr 3d": 29, "the rest": 18}, "states_at_the_fermi_level_per_eV_per_atom_of_its_element": {"Mo 4d": 0.27, "Cr 3d": 0.33}}, "ground_state": {"method": "r²SCAN", "program": "our DFT code", "energy_above_hull_meV_per_atom": 119, "magnetic_order": "ferrimagnetic"}, "notes_on_the_results": {"notes": ["Within 1.5 eV of the Fermi level the density of states, per eV and atom and averaged over about 0.1 eV, is highest (1.58) at +0.95 eV. Within 1.5 eV of the Fermi level it is lowest (0.31) at −0.10 eV."]}, "run_times": {"this_property": ["Our DFT code, r²SCAN single point with density of states (16 atoms, 6×6×6 k-mesh, 11×11×11 k-mesh for the density of states, spin-polarised): 13 min on 16 vCPUs (Intel Xeon)."]}}